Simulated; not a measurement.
{"formula": "SrPdO3", "space_group": "P6_3mc", "property": "refractive index and optical absorption", "method": {"name": "r²SCAN by independent particles, moved to HSE06's gap, without excitons, local fields, phonons or spin–orbit coupling", "program": "dft", "known_error": "In our tests on 54 crystals with direct gaps over 1.2 eV, it missed the refractive index measured below the gap by 3% on average, while Abbe numbers were about a quarter too high, and absorption near the edge was often only half the measured."}, "notes": ["If this gap lies between the filled and the empty d levels of Pd, excitations within that shell can absorb light far below it.", "The onsets share the error of HSE06's gap. We have no test on such crystals, and in our tests on nine compounds of Pd, Pt or Ir without moments, none an oxide, fluoride or chloride, HSE06 missed the measured gap by 0.3 eV on average, either way.", "The remaining notes are on the crystal's structure and ground state.", "In our tests on compounds of Rh, Ir, Pd, Pt or Au with oxygen or a halogen, the gap in r²SCAN was typically 30 to 50% narrower than HSE06's, which may itself be too wide."], "structure": {"cell": {"a": 5.5, "c": 5.32}, "sites": [["Sr", "2b", "1/3", "2/3", 0], ["Pd", "2a", 0, 0, 0.123], ["O", "6c", 0.1576, 0.8424, 0.3698]], "relaxed_in": "r²SCAN", "starting_structure": "a calculated one from the Open Quantum Materials Database"}, "values": {"refractive_index_at_long_wavelengths": 2.3, "electronic_permittivity": 5.29, "refractive_index_at_589_nm": 2.42, "refractive_index_at_589_nm_by_polarisation": {"across c": 2.3, "along c": 2.63}, "birefringence_at_long_wavelengths": 0.294, "birefringence_at_589_nm": 0.324, "abbe_number": 15, "onset_of_direct_absorption_at_1_per_μm_eV": 3.88, "onset_above_band_gap_eV": 0.6, "onset_of_direct_absorption_at_10_per_μm_eV": 4.0, "direct_absorption_at_589_nm_per_μm": 0, "efficiency_of_an_ideal_solar_cell_0.5_μm_thick_by_direct_absorption_percent": 0.3}, "ground_state": {"method": "r²SCAN", "program": "dft", "energy_above_hull_meV_per_atom": 33, "magnetic_order": "none"}, "notes_on_the_results": {"notes": ["Every transition is moved up by 1.46 eV, which makes the least direct gap 3.54 eV, as in HSE06. The band gap in HSE06 is 3.28 eV, and without phonons nothing is absorbed between the two.", "The transition across r²SCAN's least direct gap, at M, is forbidden or nearly so: its Kane energy 2|p|²/m is under 0.01 eV. The first transition at that point whose mean Kane energy is 1 eV or more lies 2.02 eV higher.", "Direct absorption that is under 1 per μm, but can still matter in a thick piece, begins at the least direct gap of 3.54 eV.", "Some polarisation reaches 1 per μm at 3.77 eV, and at 3.90 eV all of them do, a spread of 0.14 eV. By axis, it is first reached at 3.90 eV across c and 3.77 eV along c.", "Up to 11 eV, the mean ε₂, smoothed by 0.1 eV, has peaks of 12 at 5.5 eV and 3.3 at 9.3 eV.", "The remaining notes are on the crystal's structure and ground state.", "Another structure of this formula, one from OQMD in space group C222_1, lies 24 meV per atom below the crystal."]}, "run_times": {"this_property": ["HSE06 single point with band energies (10 atoms, 5×5×5 k-mesh, bands at 6 k-points): 26 s on 16 vCPUs (AMD EPYC).", "r²SCAN single point with independent-particle optics (10 atoms, 150 k-points, 97 bands, k·p interpolation between the k-points): 42 s on 4 vCPUs (AMD EPYC).", "r²SCAN single point with independent-particle optics (10 atoms, 150 k-points, 1 k-point for the optics, 35 empty bands): 10 s on 4 vCPUs (AMD EPYC).", "Together these used 10 vCPU-minutes."]}}